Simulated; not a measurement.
{"series": "Loss of OH from As(OH)Z2 as a radical, in the gas", "what_changes": "the ligand Z, which stays", "about": "These values are gathered from the members' own records, and the series may have further members that aren't given here. A pair of members is compared in the methods that have both. The methods disagree on it if two put it in opposite orders, each by more than any stated margin, and it's otherwise too close to tell if one is within that margin. Signs are counted likewise. A percentage is null where the mean size is within the margin. Agreement between methods doesn't show that they're right.", "quantities": [{"quantity": "the reaction's enthalpy at 298 K, in kJ/mol", "methods_and_checks": ["Single points, in Gaussian bases, on PBE0-D3(BJ) structures, with shared vibrational and spin–orbit terms. CCSD(T) is in a triple-zeta basis, with MP2's correction to quadruple zeta. A member may never have been made. The check that follows covers only the members that are marked as within it. On 36 measured main-group bond enthalpies (nearly all to H, halogens or alkyls, and none of them to Ga or In), ωB97M-V is off by a mean of 10 kJ/mol (3.1%), and passes the marks that were set beforehand."], "members": [{"member": "AsH2(OH) (Z = H)", "ωB97M-V": 319.3, "PBE0-D3(BJ)": 313.0, "r²SCAN-D4": 309.1, "ωB97M(2)": 326.9, "CCSD(T)": 317.2}, {"member": "AsMe2(OH) (Z = Me)", "ωB97M-V": 350.8, "PBE0-D3(BJ)": 341.5, "r²SCAN-D4": 341.0, "ωB97M(2)": 359.6, "CCSD(T)": 350.4}, {"member": "AsCl2(OH) (Z = Cl)", "ωB97M-V": 353.0, "PBE0-D3(BJ)": 344.6, "r²SCAN-D4": 345.4, "ωB97M(2)": 361.0, "CCSD(T)": 350.7}, {"member": "As(OH)3 (Z = OH, hydroxo)", "ωB97M-V": 381.3, "PBE0-D3(BJ)": 371.2, "r²SCAN-D4": 372.0, "ωB97M(2)": 388.8, "CCSD(T)": 381.2}], "agreement": {"margin": 4.0, "all methods": {"on_each_member's_sign": {"agree": 4, "disagree": 0}, "on_each_pair's_order": {"agree": 5, "disagree": 0, "too_close_to_tell": 1}}, "PBE0-D3(BJ) against ωB97M-V": {"on_each_member's_sign": {"agree": 4, "disagree": 0}, "on_each_pair's_order": {"agree": 5, "disagree": 0, "too_close_to_tell": 1}, "mean_difference": -8.53, "mean_absolute_difference_as_percent_of_the_mean_size": 2.4, "mean_absolute_difference_in_changes_between_members_as_percent_of_their_mean_size": 6.5}, "r²SCAN-D4 against ωB97M-V": {"on_each_member's_sign": {"agree": 4, "disagree": 0}, "on_each_pair's_order": {"agree": 5, "disagree": 0, "too_close_to_tell": 1}, "mean_difference": -9.23, "mean_absolute_difference_as_percent_of_the_mean_size": 2.6, "mean_absolute_difference_in_changes_between_members_as_percent_of_their_mean_size": 4.4}, "ωB97M(2) against ωB97M-V": {"on_each_member's_sign": {"agree": 4, "disagree": 0}, "on_each_pair's_order": {"agree": 5, "disagree": 0, "too_close_to_tell": 1}, "mean_difference": 7.97, "mean_absolute_difference_as_percent_of_the_mean_size": 2.3, "mean_absolute_difference_in_changes_between_members_as_percent_of_their_mean_size": 2.3}, "CCSD(T) against ωB97M-V": {"on_each_member's_sign": {"agree": 4, "disagree": 0}, "on_each_pair's_order": {"agree": 5, "disagree": 0, "too_close_to_tell": 1}, "mean_difference": -1.23, "mean_absolute_difference_as_percent_of_the_mean_size": 0.3, "mean_absolute_difference_in_changes_between_members_as_percent_of_their_mean_size": 4.4}}}, {"quantity": "the length of the bond that breaks, in Å", "methods_and_checks": ["Relaxed in PBE0-D3(BJ), in the DFT code. On 33 measured gas-phase bond lengths, PBE0-D3(BJ) is off by a mean of 0.009 Å (0.5%), and passes the marks that were set beforehand."], "members": [{"member": "AsH2(OH) (Z = H)", "PBE0-D3(BJ)": 1.796}, {"member": "AsMe2(OH) (Z = Me)", "PBE0-D3(BJ)": 1.81}, {"member": "AsCl2(OH) (Z = Cl)", "PBE0-D3(BJ)": 1.752}, {"member": "As(OH)3 (Z = OH, hydroxo)", "PBE0-D3(BJ)": 1.794}]}]}